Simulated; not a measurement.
{"guest": "Sc", "face": "Pd(100)", "about": "Sc in place of Pd, from the face inwards. That bears on whether it gathers at the face of a growing film of Pd, or is buried in it.", "method": "Plane-wave PAW DFT in VASP 6.6.1, with its usual datasets at 450 eV. rev-vdW-DF2 made the structures, from the proposals of the learned potential PET-MAD. RPBE, BEEF-vdW and r²SCAN+rVV10 are single points on those, with all lengths scaled to each one's own lattice. The face is an ideal one, in a small cell with no other defect, and energies are electronic unless they say otherwise. The slab is Pd48, 9.7 Å thick with its lowest 16 atoms held, in a cell of 0.61 nm² by 23.3 Å. Its k-mesh is 3×3 for structures and 5×5 for energies, which are extrapolated from a Gaussian smearing of 0.2 eV, and have a dipole correction. The slab's runs have no spin, and each state was tested for a magnet from one start in rev-vdW-DF2. Against rev-vdW-DF2's, lengths are +1.8% in RPBE, +1.8% in BEEF-vdW, -0.3% in r²SCAN+rVV10. The guest is counted from solid Sc, and the atom that it replaces from solid Pd.", "search": "One Pd atom was replaced in each of 3 of its planes. At each site, PET-MAD relaxed 32 starts up to 1.5 Å off the site, and DFT the lowest one or two that stayed within 2.4 Å of it and left the other atoms on theirs. Any structure in which whole planes of the film had slid was set aside, even if lower, since these values are for the unfaulted film. The guest may be lower between the atoms, on top of the face, or where a neighbour has filled the site, none of which is sought here, and nor is any barrier.", "known_errors": ["Our check against measurements, mostly quoted ones, had only lone atoms in pure metals, with no halogen and only two on a lattice site. It added the interstitials' zero-point energies. For the deepest H's energy against the enthalpy of solution in the bulk, in 14 cases (H), rev-vdW-DF2 was off by a mean 0.11 eV (24% of their mean size), and by 21% in the changes between them, which met our mark. The first figure is 42% in RPBE, 52% in BEEF-vdW and 23% in r²SCAN+rVV10. For the face's state against the deepest, beside the enthalpy of segregation, in 15 cases (C, S, Si and H), rev-vdW-DF2 was off by a mean 0.29 eV (23% of their mean size), and by 56% in the changes between them, which missed our mark. The first figure is 25% in RPBE, 25% in BEEF-vdW and 30% in r²SCAN+rVV10. Those on a lattice site were off by 0.70 eV (50%) and 0.75 eV (79%), against measurements that we had marked beforehand as weak.", "In random samples, the differences between a case's states and tops moved by a mean 0.01 eV (1% of their mean size) and at most 0.10 eV, in 174 cases, with two more k-points each way in rev-vdW-DF2. Lone atoms' formation energies then moved by a mean 0.01 eV (1% of their mean size) and at most 0.14 eV, in 171 cases. The Bader charges' grid wasn't tested.", "Our DFT code, a second code with its own datasets, differed on the energies between states and tops by a mean 0.02 eV (1% of their mean size) and at most 0.14 eV, in 122 cases, and in r²SCAN+rVV10 by a mean 0.02 eV (1% of their mean size) and at most 0.15 eV, in 122 cases. It didn't repeat the formation energies.", "On lattice sites, a larger slab moved those differences in rev-vdW-DF2 by a mean 0.11 eV (13% of their mean size) and at most 0.53 eV, in 18 cases, and the formation energies by a mean 0.09 eV (5% of their mean size) and at most 0.59 eV, in 20 cases.", "Between the atoms, a larger slab moved those differences in rev-vdW-DF2 by a mean 0.08 eV (4% of their mean size) and at most 0.37 eV, in 9 cases, and the formation energies by a mean 0.05 eV (4% of their mean size) and at most 0.20 eV, in 9 cases.", "With three times the starts, on the same potential, 1 of 119 states and 1 of 15 tops were new or over 0.05 eV lower."], "sites": [{"site_under_the_outermost_atoms_Å": 0.0, "the_guest_lies": "in the site", "formation_energy_eV": {"rev-vdW-DF2": -3.48, "RPBE": -3.15, "BEEF-vdW": -3.25, "r²SCAN+rVV10": -3.56, "range": "0.41 eV, 12% of their mean size", "signs": "agree"}, "energy_over_that_at_3.9_Å_eV": {"rev-vdW-DF2": 0.28, "RPBE": 0.46, "BEEF-vdW": 0.47, "r²SCAN+rVV10": 0.32, "range": "0.19 eV, 50% of their mean size", "signs": "agree"}, "in_rev-vdW-DF2": {"move_off_the_site_Å": 0.05, "height_over_the_clean_face's_outermost_atoms_Å": 0.05, "nearest_neighbours_Å": {"Pd": [2.74, 2.74, 2.74, 2.74, 2.76, 2.76, 2.76, 2.76]}, "bader_charge_e": 1.5, "largest_move_of_a_film_atom_Å": 0.05, "it_and_its_neighbours_Å": "Sc 0.00 0.00 0.05; Pd 0.00 -1.94 -1.88; Pd 0.00 1.94 -1.88; Pd 1.94 0.00 -1.89; Pd -1.94 0.00 -1.89; Pd 1.95 -1.95 0.02; Pd -1.95 -1.95 0.02; Pd 1.95 1.95 0.02; Pd -1.95 1.95 0.02"}}, {"site_under_the_outermost_atoms_Å": 1.9, "the_guest_lies": "in the site", "formation_energy_eV": {"rev-vdW-DF2": -3.97, "RPBE": -3.81, "BEEF-vdW": -3.9, "r²SCAN+rVV10": -4.1, "range": "0.29 eV, 7% of their mean size", "signs": "agree"}, "energy_over_that_at_3.9_Å_eV": {"rev-vdW-DF2": -0.21, "RPBE": -0.2, "BEEF-vdW": -0.18, "r²SCAN+rVV10": -0.22, "range": "0.04 eV, 20% of their mean size", "signs": "agree"}, "in_rev-vdW-DF2": {"move_off_the_site_Å": 0.09, "height_over_the_clean_face's_outermost_atoms_Å": -1.84, "nearest_neighbours_Å": {"Pd": [2.73, 2.73, 2.73, 2.73, 2.75, 2.75, 2.75, 2.76, 2.8, 2.8, 2.8, 2.8]}, "bader_charge_e": 1.54, "largest_move_of_a_film_atom_Å": 0.05, "it_and_its_neighbours_Å": "Sc 0.00 0.00 -1.84; Pd 1.96 0.00 0.05; Pd 0.00 1.96 0.05; Pd 0.00 -1.96 0.05; Pd -1.96 0.00 0.05; Pd -1.95 -1.95 -1.91; Pd 1.95 -1.95 -1.91; Pd 1.95 1.95 -1.91; Pd -1.95 1.95 -1.91; Pd 1.95 0.00 -3.86; Pd -1.95 0.00 -3.86; Pd 0.00 1.95 -3.86; Pd 0.00 -1.95 -3.86"}}, {"site_under_the_outermost_atoms_Å": 3.9, "the_guest_lies": "in the site", "formation_energy_eV": {"rev-vdW-DF2": -3.76, "RPBE": -3.61, "BEEF-vdW": -3.72, "r²SCAN+rVV10": -3.88, "range": "0.27 eV, 7% of their mean size", "signs": "agree"}, "in_rev-vdW-DF2": {"move_off_the_site_Å": 0.03, "height_over_the_clean_face's_outermost_atoms_Å": -3.85, "nearest_neighbours_Å": {"Pd": [2.75, 2.75, 2.75, 2.75, 2.76, 2.76, 2.76, 2.76, 2.77, 2.77, 2.77, 2.77]}, "bader_charge_e": 1.53, "largest_move_of_a_film_atom_Å": 0.07, "it_and_its_neighbours_Å": "Sc 0.00 0.00 -3.85; Pd 1.95 -1.95 -3.86; Pd -1.95 -1.95 -3.86; Pd 1.95 1.95 -3.86; Pd -1.95 1.95 -3.86; Pd 1.95 0.00 -1.90; Pd -1.95 0.00 -1.90; Pd 0.00 -1.95 -1.90; Pd 0.00 1.95 -1.90; Pd 0.00 -1.95 -5.83; Pd -1.95 0.00 -5.83; Pd 1.95 0.00 -5.83; Pd 0.00 1.95 -5.83"}}], "run_times": ["rev-vdW-DF2 single points on a crystal at several volumes in VASP, 2 runs (1 to 2 atoms): 374 to 442 s each on 16 vCPUs (AMD EPYC).", "RPBE single points on a crystal at several volumes in VASP, 2 runs (1 to 2 atoms): 25 to 56 s each on 16 vCPUs (AMD EPYC).", "BEEF-vdW single points on a crystal at several volumes in VASP, 2 runs (1 to 2 atoms): 225 to 589 s each on 16 vCPUs (AMD EPYC, Intel Xeon).", "r²SCAN+rVV10 single points on a crystal at several volumes in VASP, 2 runs (1 to 2 atoms): 84 to 231 s each on 16 vCPUs (AMD EPYC).", "a search with the learned potential PET-MAD, 4 runs (48 atoms): 28 to 56 s each on 16 vCPUs (AMD EPYC, Intel Xeon).", "rev-vdW-DF2 relaxation of a slab in VASP, with the learned potential PET-MAD choosing the steps, 5 runs (48 atoms): 402 to 676 s each on 16 vCPUs (AMD EPYC, Intel Xeon).", "rev-vdW-DF2 single point on a slab in VASP, with Bader's charges by critic2, 4 runs (48 atoms): 598 to 909 s each on 16 vCPUs (AMD EPYC, Intel Xeon).", "RPBE, BEEF-vdW and r²SCAN+rVV10 single points on a slab in VASP, 4 runs (48 atoms): 2,596 to 4,350 s each on 16 vCPUs (AMD EPYC).", "rev-vdW-DF2 test for spin in VASP, 4 runs (48 atoms): 1,107 to 1,715 s each on 16 vCPUs (AMD EPYC)."]}